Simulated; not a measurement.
{"material": "amorphous SiO₂/largely crystalline HfO₂ with an oxide layer of 50% Ba and 50% Tl", "family": "dipole layers between amorphous silica and largely crystalline hafnia", "design": {"dopant": "Tl", "codopant": "Ba", "share": 50}, "added_cations_1e14_per_cm2": {"Ba": 3.63, "Tl": 3.63}, "method": "Learned potentials made this structure. NEP89 quenched the two films, and PET-MAD relaxed them, and then, with every mass set to 25 u, melted the middle of the stack at 5000 K, held it at 3200 K for 4.5 ps, cooled it to 1400 K in 9 ps and then to 100 K, and relaxed it. r²SCAN at 500 eV (PAW, Γ point, dipole correction) then relaxed it for up to 12 steps, towards 0.12 eV/Å. Atoms tagged 0 stayed where the potentials put them, and those tagged 2 moved as one body. The undoped stacks' and crystalline oxides' values were calculated beforehand in the DFT code, with the same PAW files. A threshold shift is the vacuum step of a blank, which is the same stack with a layer of HfO₂, less this stack's.", "check_against_measurements": "This method missed its check: for six elements, differences between mean shifts were 0.32 V off, where 0.25 was allowed and predicting no change gives 0.44. That supports a large change's direction, and not its size. The other quantities are unchecked. No measured shift was compared for Ba. No measured shift was compared for Tl.", "limits": "There is no silicon channel, gate metal or fixed charge, and the layer was put at the interface by hand. The potentials have no explicit long-range electrostatics. PET-MAD's energies favour large dipoles more than r²SCAN's do, so it probably exaggerates differences between layers. The slab's free faces can set its gap. The melt's height is fixed by an assumed volume for each oxide, which the added thickness mostly repeats.", "note": "This is one small glass. Its step scatters from glass to glass by 0.6 to 1.2 V, depending on the layer, so only the mean of many is a prediction. A state's shares are as the DFT code divides it among the atoms, and another division would give other shares.", "zero_of_the_shifts": "The blank only adds HfO₂ to HfO₂, which should shift nothing, yet its vacuum step lies 0.26 ± 0.05 V from that of the stack with no layer, for an unknown cause. So the zero of these shifts is unsure by about that much, and those from the blank were mostly more negative than the measured ones.", "threshold_shift_of_all_cells_V": {"mean": -1.198, "standard_error": 0.087, "cells": 123, "mean_from_the_stack_with_no_layer": -0.944}, "r2SCAN": {"vacuum_step_hafnia_less_silica_eV": -0.561, "slab_gap_eV": 3.113, "highest_filled_state_shares": {"O": 0.71, "Si": 0.03, "Hf": 0.01, "Tl": 0.24, "Ba": 0.01}, "lowest_empty_state_shares": {"O": 0.3, "Si": 0.02, "Hf": 0.11, "Tl": 0.56, "Ba": 0.02}, "threshold_shift_V": -1.031, "largest_force_left_eV_per_angstrom": 0.382, "dopants": {"Ba": {"effective_coordination_number": 5.8, "oxygen_bond_angstrom": 2.705, "share_of_its_oxygens_on_Si": 0.67, "share_of_its_oxygens_on_Hf": 0.48}, "Tl": {"effective_coordination_number": 3.49, "oxygen_bond_angstrom": 2.63, "share_of_its_oxygens_on_Si": 0.53, "share_of_its_oxygens_on_Hf": 0.53}}, "Si_O_Si_bridges": 42, "oxygens_on_one_Si": 12, "O_O_bonds": 0}, "structure_from_the_learned_potentials": {"cell_angstrom": [10.5, 10.5, 29.0], "elements": "O O O Si O O Si O O Si Si Si O O Si Si O Si O Si O Si Si Si O O Si O Si O O O Si Si O O Si O O Si O O Si O O O O O O O O O O Si O Si Si O O Si O O O O O O O O Si O O O O O O O Hf Hf Hf Hf Hf Hf O Hf O Hf O O O O Hf O Hf O O O Hf O O Hf O O O O O O Hf Hf O O O O Hf Hf O O O O O O O O O O Hf O O O O O Hf Hf Hf Hf O Hf O Hf O O O O O Hf O O O Tl O Ba Tl Tl O Ba Ba Ba Tl O", "tags": "10010000100000111011110111110010001010000100001011110011000110000111010121122221211111121222112222112211111121212121211121222121221122221212122111111111111111", "positions_angstrom": [[2.848, 0.519, 15.368], [1.394, 6.51, 7.265], [8.62, 4.161, 5.008], [9.625, 5.827, 10.293], [8.257, 10.079, 8.547], [5.277, 7.773, 5.479], [3.845, 8.242, 6.047], [9.301, 0.424, 6.446], [5.555, 8.779, 9.474], [4.896, 7.31, 8.758], [1.675, 0.043, 8.633], [8.517, 4.153, 8.136], [9.757, 8.275, 7.179], [2.667, 0.768, 7.596], [6.952, 9.647, 9.732], [5.668, 1.941, 10.785], [8.069, 4.201, 18.113], [6.628, 7.547, 6.333], [4.366, 6.167, 9.699], [2.163, 10.09, 14.285], [4.228, 1.97, 9.899], [8.165, 8.02, 12.124], [4.367, 3.67, 6.05], [2.484, 9.32, 11.446], [10.158, 0.807, 11.523], [8.254, 9.741, 18.366], [8.62, 3.149, 16.868], [7.524, 2.799, 15.792], [2.022, 5.938, 5.882], [6.277, 7.185, 7.9], [0.939, 8.902, 11.785], [3.202, 4.806, 5.916], [3.911, 0.792, 6.586], [8.727, 9.536, 7.097], [6.432, 2.723, 9.505], [3.847, 7.892, 7.651], [10.408, 10.055, 12.474], [3.892, 2.138, 5.628], [4.679, 3.568, 7.64], [0.535, 7.675, 7.986], [0.061, 2.708, 6.176], [10.267, 9.602, 16.664], [7.195, 4.681, 5.678], [7.486, 8.92, 6.266], [1.434, 8.998, 8.229], [0.747, 5.16, 5.166], [7.839, 8.813, 10.757], [3.81, 9.864, 5.805], [10.436, 6.903, 9.327], [6.39, 0.474, 10.641], [3.01, 10.072, 12.798], [2.979, 3.472, 13.134], [7.202, 4.192, 7.216], [10.064, 4.243, 5.827], [9.08, 6.736, 11.57], [3.56, 6.299, 11.139], [5.148, 2.332, 8.568], [7.341, 6.294, 5.617], [0.371, 0.977, 8.432], [4.487, 4.005, 12.989], [0.673, 0.114, 13.806], [2.702, 7.331, 5.293], [9.688, 4.899, 7.279], [8.979, 2.593, 8.252], [5.714, 4.137, 5.2], [2.148, 5.633, 11.232], [4.557, 5.485, 12.175], [8.399, 5.076, 9.458], [9.943, 1.676, 7.301], [3.386, 7.961, 11.286], [5.21, 1.019, 7.582], [2.333, 10.389, 10.154], [10.011, 0.854, 23.992], [6.495, 9.63, 20.369], [6.546, 2.001, 19.604], [1.262, 3.247, 21.976], [3.014, 4.664, 22.458], [1.262, 2.001, 23.564], [8.267, 7.246, 23.567], [10.074, 5.443, 18.002], [6.514, 4.665, 22.457], [8.335, 2.877, 19.87], [6.531, 7.155, 20.253], [8.108, 8.466, 19.859], [5.036, 6.95, 18.287], [3.042, 0.479, 18.7], [6.571, 4.425, 20.361], [8.273, 8.495, 21.985], [5.19, 4.239, 14.397], [1.263, 5.774, 22.177], [10.014, 9.91, 22.47], [1.265, 8.496, 21.984], [1.257, 3.014, 19.795], [0.693, 6.982, 18.742], [10.017, 8.542, 23.947], [3.013, 8.544, 23.94], [8.263, 1.999, 23.562], [3.011, 3.297, 23.933], [8.409, 6.753, 18.58], [1.201, 8.04, 16.662], [10.012, 3.295, 23.938], [4.762, 0.526, 22.174], [10.083, 9.385, 20.184], [8.877, 1.837, 17.824], [9.949, 3.972, 16.484], [4.834, 4.487, 18.362], [4.853, 8.406, 19.792], [3.194, 5.737, 18.555], [4.765, 5.778, 22.169], [3.009, 1.858, 20.197], [6.51, 3.296, 23.928], [3.118, 7.156, 19.99], [3.011, 9.912, 22.466], [6.563, 5.739, 18.851], [3.018, 6.102, 23.986], [7.035, 7.538, 13.09], [8.265, 0.522, 22.178], [9.984, 4.388, 20.059], [10.0, 1.75, 20.095], [3.01, 4.399, 20.303], [3.012, 0.856, 23.989], [10.277, 6.695, 16.284], [1.261, 0.524, 22.179], [4.76, 3.252, 21.974], [6.512, 9.913, 22.466], [4.228, 1.944, 17.979], [6.514, 6.102, 23.985], [4.56, 9.691, 18.289], [8.269, 3.247, 21.976], [8.265, 5.775, 22.174], [10.107, 0.184, 18.358], [4.752, 2.996, 19.763], [4.761, 2.002, 23.558], [4.766, 7.248, 23.564], [10.014, 6.1, 23.99], [10.014, 4.662, 22.462], [1.91, 8.529, 14.795], [1.265, 7.247, 23.568], [2.618, 6.609, 16.864], [6.516, 8.544, 23.938], [3.034, 9.682, 20.387], [4.764, 8.5, 21.982], [6.51, 0.855, 23.986], [1.453, 8.319, 19.966], [5.414, 2.82, 12.104], [1.474, 4.41, 18.245], [9.208, 9.03, 12.94], [8.63, 2.603, 11.567], [1.608, 9.437, 18.283], [2.75, 2.977, 15.919], [5.056, 7.291, 14.44], [8.334, 8.316, 15.983], [1.284, 1.547, 18.231], [1.732, 2.861, 11.044], [0.697, 6.355, 13.221], [6.37, 0.713, 17.244], [7.538, 4.59, 14.18], [10.32, 4.574, 11.035]]}, "structure_after_r2SCAN": {"cell_angstrom": [10.5, 10.5, 29.0], "elements": "O O O Si O O Si O O Si Si Si O O Si Si O Si O Si O Si Si Si O O Si O Si O O O Si Si O O Si O O Si O O Si O O O O O O O O O O Si O Si Si O O Si O O O O O O O O Si O O O O O O O Hf Hf Hf Hf Hf Hf O Hf O Hf O O O O Hf O Hf O O O Hf O O Hf O O O O O O Hf Hf O O O O Hf Hf O O O O O O O O O O Hf O O O O O Hf Hf Hf Hf O Hf O Hf O O O O O Hf O O O Tl O Ba Tl Tl O Ba Ba Ba Tl O", "tags": "10010000100000111011110111110010001010000100001011110011000110000111010121122221211111121222112222112211111121212121211121222121221122221212122111111111111111", "positions_angstrom": [[3.428, 0.083, 15.207], [1.394, 6.51, 7.265], [8.62, 4.161, 5.008], [9.663, 5.815, 10.268], [8.257, 10.079, 8.547], [5.277, 7.773, 5.479], [3.845, 8.242, 6.047], [9.301, 0.424, 6.446], [5.595, 8.767, 9.49], [4.896, 7.31, 8.758], [1.675, 0.043, 8.633], [8.517, 4.153, 8.136], [9.757, 8.275, 7.179], [2.667, 0.768, 7.596], [7.012, 9.614, 9.751], [5.816, 1.91, 10.724], [9.035, 3.927, 17.459], [6.628, 7.547, 6.333], [4.513, 6.06, 9.618], [2.637, 9.854, 14.044], [4.31, 1.967, 9.943], [8.343, 8.034, 12.134], [4.367, 3.67, 6.05], [2.679, 9.254, 11.283], [10.378, 0.866, 11.671], [9.149, 9.521, 17.861], [9.582, 2.873, 16.222], [8.481, 2.581, 15.126], [2.022, 5.938, 5.882], [6.277, 7.185, 7.9], [1.139, 8.888, 11.685], [3.202, 4.806, 5.916], [3.911, 0.792, 6.586], [8.727, 9.536, 7.097], [6.502, 2.674, 9.415], [3.847, 7.892, 7.651], [10.695, 10.034, 12.472], [3.892, 2.138, 5.628], [4.679, 3.568, 7.64], [0.535, 7.675, 7.986], [0.061, 2.708, 6.176], [11.082, 9.252, 16.172], [7.195, 4.681, 5.678], [7.486, 8.92, 6.266], [1.434, 8.998, 8.229], [0.747, 5.16, 5.166], [7.921, 8.789, 10.764], [3.81, 9.864, 5.805], [10.467, 6.91, 9.318], [6.497, 0.441, 10.646], [3.358, 10.033, 12.536], [3.202, 3.312, 12.856], [7.202, 4.192, 7.216], [10.064, 4.243, 5.827], [9.204, 6.737, 11.56], [3.728, 6.177, 11.054], [5.148, 2.332, 8.568], [7.341, 6.294, 5.617], [0.371, 0.977, 8.432], [4.682, 3.926, 12.832], [1.117, -0.044, 13.774], [2.702, 7.331, 5.293], [9.688, 4.899, 7.279], [8.979, 2.593, 8.252], [5.714, 4.137, 5.2], [2.346, 5.462, 11.095], [4.748, 5.433, 12.112], [8.415, 5.105, 9.44], [9.943, 1.676, 7.301], [3.483, 7.848, 11.088], [5.21, 1.019, 7.582], [2.448, 10.375, 10.068], [10.985, 0.544, 23.385], [7.43, 9.326, 19.779], [7.485, 1.707, 18.975], [2.236, 2.937, 21.37], [3.988, 4.354, 21.851], [2.236, 1.692, 22.957], [9.241, 6.936, 22.96], [11.004, 5.113, 17.459], [7.488, 4.355, 21.85], [9.257, 2.589, 19.265], [7.46, 6.858, 19.649], [9.056, 8.171, 19.292], [6.017, 6.684, 17.634], [3.971, 0.18, 18.018], [7.592, 4.124, 19.746], [9.247, 8.186, 21.378], [5.258, 4.044, 14.32], [2.237, 5.465, 21.57], [10.988, 9.6, 21.863], [2.239, 8.186, 21.377], [2.215, 2.705, 19.215], [1.591, 6.681, 18.198], [10.991, 8.233, 23.34], [3.987, 8.234, 23.333], [9.237, 1.689, 22.955], [3.985, 2.987, 23.326], [9.38, 6.467, 18.036], [1.971, 7.733, 16.22], [10.986, 2.985, 23.331], [5.736, 0.216, 21.567], [11.033, 9.084, 19.613], [9.801, 1.56, 17.182], [10.954, 3.636, 15.872], [5.826, 4.212, 17.783], [5.809, 8.131, 19.181], [4.174, 5.439, 17.959], [5.739, 5.469, 21.562], [3.951, 1.538, 19.562], [7.484, 2.986, 23.321], [4.09, 6.853, 19.371], [3.985, 9.603, 21.86], [7.534, 5.458, 18.253], [3.992, 5.792, 23.379], [7.276, 7.562, 13.181], [9.239, 0.212, 21.571], [10.927, 4.085, 19.454], [10.921, 1.455, 19.503], [3.982, 4.087, 19.686], [3.986, 0.546, 23.382], [11.129, 6.336, 15.761], [2.235, 0.214, 21.572], [5.734, 2.942, 21.367], [7.486, 9.603, 21.859], [5.162, 1.672, 17.367], [7.488, 5.792, 23.378], [5.505, 9.396, 17.635], [9.243, 2.937, 21.369], [9.239, 5.465, 21.567], [11.01, -0.093, 17.836], [5.686, 2.684, 19.143], [5.735, 1.692, 22.951], [5.74, 6.938, 22.957], [10.988, 5.79, 23.383], [10.988, 4.352, 21.855], [2.496, 8.229, 14.302], [2.239, 6.937, 22.962], [3.563, 6.46, 16.352], [7.49, 8.234, 23.331], [4.014, 9.384, 19.755], [5.738, 8.191, 21.375], [7.484, 0.546, 23.38], [2.429, 8.022, 19.387], [5.718, 2.809, 12.043], [2.426, 4.14, 17.668], [9.441, 9.054, 12.899], [8.779, 2.575, 12.263], [2.487, 9.163, 17.736], [3.148, 2.674, 15.462], [5.355, 7.821, 14.991], [9.032, 8.012, 15.665], [2.184, 1.276, 17.662], [1.724, 2.849, 10.858], [0.911, 6.23, 13.024], [7.301, 0.503, 16.606], [7.326, 4.973, 14.504], [10.399, 4.591, 10.982]]}, "run_times": ["melt and quench of 2 cells with the learned potential PET-MAD, 64 runs (158 atoms): 1,939 to 5,186 s each on 4 vCPUs (AMD EPYC, Intel Xeon).", "r²SCAN relaxation, 123 runs (158 atoms): 122 to 1,612 s each on 16 vCPUs (AMD EPYC, Intel Xeon).", "HSE06 single point, 4 runs (158 atoms): 371 to 1,193 s each on 16 vCPUs (AMD EPYC, Intel Xeon)."]}